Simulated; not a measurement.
{"formula": "BaCuScTe2Se", "space_group": "Cmcm", "property": "point defect", "of": {"defect": "Ba vacancy"}, "method": {"name": "DD-RSH-CAM supercell at one k-point, with the atoms held where r²SCAN+rVV10 left them after a search in PBEsol, and corrected for its size", "program": "VASP 6.6.1, with our DFT code for the band gap and the permittivities, and pydefect 0.10.1 for the correction"}, "notes": ["Charges from +2 to −2 were calculated, in a supercell of 48 atoms whose images lie 9.6 Å apart. There, at one mean-value k-point, away from Γ, VASP relaxed 23 defect structures with PBEsol, and then, with r²SCAN+rVV10, the best at each charge that the defect held. A relaxation stops, often at its first step in the second functional, once it is predicted to gain under 4 meV more in the first or 8 meV in the second, and that gain is counted. One that runs out of steps may have up to 50 meV left. The size correction (after Kumagai and Oba) uses a static permittivity of 15 to 25 by axis.", "At a charge of 0 or above, the vacancy's holes can bond the anions around it in many ways. So further starting structures brought those anions together, or moved one towards the empty site. The most promising new structures, if any, were also relaxed in r²SCAN+rVV10, and count where it finds them clearly lower. A still lower one isn't ruled out.", "A shallow level's depth isn't the hybrid's own, since the model takes its mass and permittivity from the study in r²SCAN.", "The remaining notes are on the crystal's structure and ground state.", "r²SCAN+rVV10 puts Cu's and Ag's filled d levels too high, so such a compound's gap is typically 0.6 to 1.1 eV too narrow, and can close.", "With spin–orbit coupling a gap in r²SCAN+rVV10 is usually too narrow, so it needn't be nearer the real one than the gap without."], "caution": "Some of these results are doubtful; see the notes after them.", "values": {"host_band_gap_eV": 1.22, "stable_charges": [0, -1, -2], "transition_levels": [{"charges": "0/-1", "above_valence_band_eV": 0.01, "below_conduction_band_eV": 1.21, "kind": "shallow acceptor"}, {"charges": "-1/-2", "above_valence_band_eV": 0.06, "below_conduction_band_eV": 1.17, "kind": "shallow acceptor"}]}, "structure": {"cell": {"a": 4.225, "b": 14.522, "c": 10.556}, "sites": [["Ba", "4c", 0, 0.2656, 0.25], ["Cu", "4c", 0, 0.5277, 0.25], ["Sc", "4a", 0, 0, 0], ["Te", "8f", 0, 0.3652, 0.5535], ["Se", "4c", 0, 0.9393, 0.25]], "relaxed_in": "r²SCAN+rVV10", "starting_structure": "a calculated one from the Open Quantum Materials Database"}, "ground_state": {"method": "r²SCAN+rVV10", "program": "our DFT code", "energy_above_hull_meV_per_atom": 4, "magnetic_order": "none"}, "notes_on_the_results": {"notes": ["VASP then ran DD-RSH-CAM on three of the defect's structures and on the perfect cell, with the atoms held. Those are the states that were stable in r²SCAN or might become so, and the hybrid hasn't tested any other charge. The valence-band top is the perfect cell's highest level, moved by r²SCAN's step from its k-point to the true top, and the gap of 1.2 eV is DD-RSH-CAM's by our DFT code. These values leave out spin–orbit coupling, which narrows the ground state's gap by 0.14 eV. DD-RSH-CAM's share of exact exchange falls from 100% at short range to 11% at long range, which is the inverse of the crystal's electronic permittivity, and is half way between at 0.4 Å. In our tests DD-RSH-CAM gives Cu₂O its measured gap, but makes those of CuCl, CuBr and CuI 0.5 to 0.8 eV too wide.", "As the Fermi level rises through the gap, the defect's charge goes from 0 to −1, then −2. (0/−1) is shallow: no deeper state of its hole was found, and a hydrogen-like model with a calculated band mass of 0.4 free-electron masses binds it by roughly 0.015 eV. (−1/−2) is shallow: no deeper state of its hole was found, and a hydrogen-like model with a calculated band mass of 0.4 free-electron masses binds it by roughly 0.058 eV. No positive state was found to be stable in the gap.", "Counting from the valence-band top, the study from r²SCAN+rVV10's energies, in HSE06's gap of 1.0 eV, has (0/−1) shallow, about 0.015 eV from the valence-band top by a hydrogen-like model; (−1/−2) shallow, about 0.058 eV from the valence-band top by a hydrogen-like model.", "At a charge of −2, its 2 nearest Se (at first 3.29 Å away) move by under 0.05 Å on average, its 6 nearest Te (at first 3.52 Å away) move about 0.05 Å inwards, and its nearest Cu (at first 3.81 Å away) moves about 0.05 Å outwards.", "In DD-RSH-CAM some of the charge is in a band at a charge of −1, so that state is left out.", "These further numbers aren't settled. A state at a charge of −1 isn't counted, since some of the charge is in a band. If it is counted, then by DD-RSH-CAM's own states, at 0, −1 and −2, (−1/−2) lies 0.18 eV above the valence-band top. The energy of so spread a hole depends on the cell. At its one k-point, the perfect crystal's highest filled level lies 0.30 eV below the valence-band top, and the hole gains up to 0.18 eV by exchange with itself."], "on_the_method": {"known_error": "This sort of defect wasn't checked systematically, but donors' levels deeper than 0.1 eV were 0.4 eV from measured ones on average, and anion vacancies' 0.2 eV."}}, "run_times": {"this_property": ["Our DFT code, r²SCAN DFPT permittivity and Born charges with their ground state (12 atoms, 96 k-points, 324-point k-mesh for the density and further k-points of its own for the field's response): 2.6 min on 16 vCPUs (AMD EPYC).", "Our DFT code, RPA@r²SCAN dielectric matrix at one q-point with its ground state (12 atoms, 3 k-points, 1,351 empty bands, 150 eV screening cutoff): 31 s on 16 vCPUs (AMD EPYC).", "Our DFT code, DD-RSH-CAM single point (12 atoms, 81 k-points): 2.6 min on 16 vCPUs (AMD EPYC).", "Our DFT code, DD-RSH-CAM's screened stand-in single point with band energies (12 atoms, 81 k-points, bands at 1 k-point): 3.5 min on 16 vCPUs (AMD EPYC).", "Our DFT code, r²SCAN single point, 2 runs (12 atoms): 16 s (48 k-points) and 30 s (144 k-points) on 4 vCPUs (AMD EPYC).", "Our DFT code, r²SCAN single point with band energies (12 atoms, 96 k-points, bands at 99 k-points): 16 s on 16 vCPUs (AMD EPYC).", "Our DFT code, r²SCAN single point with band energies (12 atoms, 96 k-points, bands at 8 k-points): 22 s on 4 vCPUs (AMD EPYC).", "Our DFT code, HSE06 single point with band energies (12 atoms, 81 k-points, bands at 1 k-point): 3.4 min on 16 vCPUs (AMD EPYC).", "Our DFT code, HSE06 single point (12 atoms, 81 k-points): 3.7 min on 16 vCPUs (AMD EPYC).", "Our DFT code, r²SCAN single point with band energies (12 atoms, 81 k-points, bands at 4 k-points): 14 s on 4 vCPUs (Intel Xeon).", "Our DFT code, r²SCAN DFPT Γ-point phonons, permittivity and Born charges with their ground state (12 atoms, 96 k-points, 324-point k-mesh for the density and further k-points of its own for the field's response): 3.1 min on 16 vCPUs (AMD EPYC).", "pydefect, finite-size charge corrections, 17 runs: 2 to 3 s each on 4 vCPUs (AMD EPYC), summing to 36 s.", "Its runs, timed or not, include those on the perfect crystal, and the semilocal search for the defect's structures."]}}